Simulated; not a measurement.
{"formula": "NpBr6Cl", "space_group": "C2/m", "property": "band gap", "method": {"name": "HSE06, without phonons or spin–orbit coupling", "program": "dft", "known_error": "We have no test on such magnets, and in our tests on four magnetic dioxides of actinides HSE06 missed the measured gap by 0.3 eV on average."}, "notes": ["Whether the gap is direct is judged in the zone of the magnetic cell, which is 4 times as large as the crystal's primitive cell and folds its bands.", "Spin–orbit coupling, which is left out, splits a partly filled f shell, and may change this gap markedly.", "The remaining notes are on the crystal's structure and ground state.", "A partly filled 5f shell has several states in r²SCAN, and a calculation can end in one that is up to 0.1 eV per atom above the lowest, with another gap and another ranking of the magnetic orders.", "The ground state's moments on neptunium are the spins alone, without the orbital moments that spin–orbit coupling brings. The real moments on neptunium, and their order, may be quite different, or they may vanish.", "r²SCAN puts the filled 5f levels of neptunium too high and the empty ones too low, so the real gap may be much wider than r²SCAN's, as it was by 1.5 to 2 eV in our tests of three dioxides.", "r²SCAN+rVV10 can choose the wrong magnetic order, or give one to a crystal that really has none."], "values": {"band_gap_eV": 1.66, "gap_type": "indirect, but nearly direct", "least_direct_gap_eV": 1.68, "band_gap_with_spin_orbit_eV": null}, "structure": {"cell": {"a": 12.427, "b": 10.212, "c": 5.328, "beta": 115.31}, "sites": [["Np", "2a", 0, 0, 0], ["Br", "4i", 0.469, 0, 0.677], ["Br", "8j", 0.1642, 0.182, 0.1614], ["Cl", "2c", 0, 0, 0.5]], "relaxed_in": "r²SCAN+rVV10", "starting_structure": "a calculated one from the Alexandria database"}, "ground_state": {"method": "r²SCAN+rVV10", "program": "dft", "energy_above_hull_meV_per_atom": 102, "band_gap_eV": 0.89, "band_gap_with_spin_orbit_eV": 0.88, "magnetic_order": "antiferromagnetic"}, "notes_on_the_results": {"notes": ["HSE06 with spin–orbit coupling isn't set up here for magnets. The change that the coupling makes in r²SCAN+rVV10 would leave a gap of 1.64 eV, but what it does to this partly filled shell there needn't hold in HSE06."]}, "run_times": {"this_property": ["HSE06 single point with band energies, 2 runs (32 atoms, 4 k-points, bands at 8 k-points, spin-polarised): 31 to 56 min each on 32 vCPUs (Intel Xeon).", "PBEsol+U single point, 2 runs (32 atoms, 3 k-points, spin-polarised): 3.1 to 24 min each on 4 vCPUs (Intel Xeon).", "PBEsol+U search for the lowest filling of the orbitals (32 atoms, 3 k-points, spin-polarised, light settings): 5.0 min on 16 vCPUs (Intel Xeon).", "Together these used 50 vCPU-hours."]}}